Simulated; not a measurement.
{"formula": "C12H10Br2", "space_group": "C2/c", "property": "band gap under pressure", "method": {"name": "r²SCAN+rVV10, from cells of slightly less and more volume with the shape and atoms relaxed, at 0 K", "program": "dft", "known_error": "In our tests of r²SCAN on nine mostly stiff crystals without moments, the gap's dE/d ln V was on average 1.0 eV from the measured one and its dE/dP 7 meV per GPa, though a soft crystal's error per GPa can be many times that."}, "notes": ["Its molecules, chains or layers are only weakly bound to one another, so the modulus, and any slope per GPa, is rough.", "The remaining notes are on the crystal's structure and ground state.", "In a crystal of molecules, the gap in r²SCAN+rVV10 was typically 35 to 45% narrower than by G₀W₀ in our tests."], "caution": "Some of these results are doubtful; see the notes after them.", "structure": {"cell": {"a": 20.31, "b": 3.919, "c": 12.621, "beta": 95.69}, "sites": [["C", "8f", 0.0648, 0.1491, 0.354], ["C", "8f", 0.1362, 0.1608, 0.3967], ["C", "8f", 0.1585, 0.3021, 0.4935], ["C", "8f", 0.1843, 0.0217, 0.3358], ["C", "8f", 0.2263, 0.3206, 0.5326], ["C", "8f", 0.2495, 0.4713, 0.6306], ["H", "8f", 0.0348, 0.0176, 0.4087], ["H", "8f", 0.0444, 0.4066, 0.3428], ["H", "8f", 0.0594, 0.0185, 0.2774], ["H", "8f", 0.1675, 0.0955, 0.76], ["H", "8f", 0.2146, 0.4159, 0.1797], ["Br", "8f", 0.0943, 0.4837, 0.5789]], "relaxed_in": "r²SCAN+rVV10", "starting_structure": "a measured one from the Crystallography Open Database"}, "values": {"gap_slope_with_pressure_meV_per_GPa": -35.6, "gap_slope_with_log_volume_eV": 0.45, "least_direct_gap_slope_with_log_volume_eV": 0.96, "hydrostatic_bulk_modulus_GPa": 12.5}, "ground_state": {"method": "r²SCAN+rVV10", "program": "dft", "energy_above_hull_meV_per_atom": 121, "band_gap_eV": 3.02, "magnetic_order": "none"}, "notes_on_the_results": {"notes": ["With 2% less and more volume (steps of 0.02 in ln V), and the shape and atoms relaxed, the pressure changes by +0.27 and −0.23 GPa, which is a bulk modulus of 12.5 GPa. Each 1% of volume changes a by 0.23%, b by 0.52% and c by 0.26%, and the angles too.", "The r²SCAN+rVV10 gap changes by −9 meV when squeezed and by +8 meV when stretched, so dE/d ln V is 0.45 eV and dE/dP is −35.6 meV per GPa.", "The least direct gap changes by −21 meV when squeezed and by +17 meV when stretched, so its dE/d ln V is 0.96 eV and its dE/dP is −76.9 meV per GPa.", "A slope of under 1 eV in the volume is within the method's error, so even its sign is unsure."]}, "run_times": {"this_property": ["r²SCAN+rVV10 relaxation in a fixed cell, 9 runs (48 atoms, 80 k-points): from 21 s (1 step) to 73 s (8 steps) on 16 vCPUs (Intel Xeon), summing to 6.2 min.", "r²SCAN+rVV10 single point with band energies, 3 runs (48 atoms, 20 k-points, bands at 23 k-points): 9 to 11 s each on 16 vCPUs (Intel Xeon), summing to 30 s.", "Together these used 1.8 vCPU-hours."]}}